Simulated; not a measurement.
{"formula": "TiNi", "space_group": "Cmcm", "property": "orbital make-up of the electronic states", "method": {"name": "r²SCAN, with Löwdin's projections of the states", "program": "our DFT code", "known_error": "In our tests on 61 crystals, our DFT code and VASP agreed within 0.05 eV on a centre and 1 point on a share nine times in ten, but another choice of orbitals often changes a share by 10 to 60% of itself, and typically moves a centre by 0.1 eV, or by 0.3 for an early metal's d and 0.7 for a metal's p."}, "notes": ["Our DFT code projects the states on free atoms' orbitals, made orthogonal by Löwdin's method, and our own script averages over energy, so counts and shares are approximate.", "A shell's centre is the mean energy of the middle 80% of its filled states, over all its element's atoms, and its marks are the means around their 10% and 90% points. Its count includes its share of the bonds, so a formally empty shell has one too.", "Energies are from the Fermi level, and states are counted down to −12 eV, or −17 for Ti 3d. A shell may have gaps between its marks, so its centre is a mean and needn't be a level. Weight in a distant band can pull a mark far out, and the centre too.", "Densities of states are of both spins, and are converged to about 5%, except beside narrow peaks and in dips. Those at the Fermi level are averaged over about 0.1 eV, so beside a steep edge they take in its tail.", "The rest of the states lies in shells that aren't named, such as most elements' outer s, or in no orbital, as between the atoms. Most metals' empty p shells aren't projected on, so their neighbours' counts and shares take in part of that weight."], "structure": {"cell": {"a": 2.903, "b": 9.371, "c": 3.976}, "sites": [["Ti", "4c", 0, 0.1422, 0.25], ["Ni", "4c", 0, 0.4147, 0.25]], "relaxed_in": "r²SCAN", "starting_structure": "a measured one from the Crystallography Open Database"}, "values": {"filled_shells": {"Ti 3d": {"electrons_per_atom": 2.9, "centre_eV": -2.11, "lower_mark_eV": -4.1, "upper_mark_eV": -0.4}, "Ni 3d": {"electrons_per_atom": 8.8, "centre_eV": -2.62, "lower_mark_eV": -3.7, "upper_mark_eV": -1.5}}, "states_at_the_fermi_level_per_eV_per_atom": 0.38, "mean_states_per_eV_per_atom_in_ranges_from_the_fermi_level": {"−1.5 to 0 eV": 0.75, "−0.3 to 0 eV": 0.68, "0 to 0.3 eV": 0.48, "0 to 1.5 eV": 1.18}, "shares_at_the_fermi_level_percent": {"Ti 3d": 57, "Ni 3d": 21, "the rest": 22}, "states_at_the_fermi_level_per_eV_per_atom_of_its_element": {"Ti 3d": 0.44, "Ni 3d": 0.17}}, "ground_state": {"method": "r²SCAN", "program": "our DFT code", "energy_above_hull_meV_per_atom": 0, "magnetic_order": "none"}, "notes_on_the_results": {"notes": ["Within 1.5 eV of the Fermi level the density of states, per eV and atom and averaged over about 0.1 eV, is highest (1.63) at +0.90 eV. Within 1.5 eV of the Fermi level it is lowest (0.38) at +0.05 eV.", "The remaining notes are on the crystal's structure and ground state.", "The crystal's relaxation began in space group P2_1/m with 4 atoms in the primitive cell, and ended within 0.03 Å of the higher symmetry of space group Cmcm."]}, "run_times": {"this_property": ["Our DFT code, r²SCAN single point with density of states (4 atoms, 936 k-points, 5,712-point k-mesh for the density of states): 14 s on 16 vCPUs (AMD EPYC)."]}}